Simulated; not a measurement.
{"formula": "La3Pd8Ag", "space_group": "R3m", "property": "plasma frequency and Fermi velocity", "method": {"name": "r²SCAN", "program": "The DFT code and BoltzTraP2 26.3.1", "known_error": "In our tests on 28 metals, its plasma frequencies missed the measured ones by 13% in the median and were mostly too high, most of all in the magnets Fe and FeSn, at 1.7 and 2.6 times the measured."}, "notes": ["BoltzTraP2 interpolated the bands from 663 irreducible k-points. The sums over the Fermi surface are at 300 K, without spin–orbit coupling. The plasma frequency is Drude's, unscreened. All electrons are taken to have one mean free path λ, which isn't calculated. Correlations that make electrons heavier are left out."], "structure": {"cell": {"a": 5.453, "c": 26.979}, "sites": [["La", "3a", 0, 0, 0], ["La", "3a", 0, 0, 0.1308], ["La", "3a", 0, 0, 0.5213], ["Pd", "3a", 0, 0, 0.3211], ["Pd", "3a", 0, 0, 0.8214], ["Pd", "9b", 0.1669, 0.8331, 0.4046], ["Pd", "9b", 0.1681, 0.8319, 0.9045], ["Ag", "3a", 0, 0, 0.6411]], "relaxed_in": "r²SCAN", "starting_structure": "a calculated one from the Alexandria database"}, "values": {"plasma_frequency_eV": 2.06, "rms_fermi_velocity_1e5_m_per_s": 2.93, "resistivity_times_mean_free_path_1e-16_ohm_m2": 37.8, "lowest_plasma_frequency_eV": 1.78, "highest_plasma_frequency_eV": 2.18, "resistivity_times_mean_free_path_along_best_axis_1e-16_ohm_m2": 33.8, "resistivity_times_mean_free_path_along_worst_axis_1e-16_ohm_m2": 49.4}, "ground_state": {"method": "r²SCAN", "program": "dft", "energy_above_hull_meV_per_atom": 21, "magnetic_order": "none"}, "notes_on_the_results": {"notes": ["The plasma frequency is 2.18 eV in the ab plane and 1.78 along c, with a root mean square of 2.06. On their own k-mesh, these sums have 0.36 states per eV and atom at the Fermi level.", "The resistivity times λ is 33.8 × 10⁻¹⁶ Ω m² in the ab plane and 49.4 along c, with a harmonic mean of 37.8."]}, "run_times": {"this_property": ["r²SCAN single point with band energies (12 atoms, 196 k-points, bands at 48 k-points): 41 s on 4 vCPUs (AMD EPYC).", "r²SCAN single point with band energies, 6 runs (12 atoms, 196 k-points): from 16 s (bands at 98 k-points) to 65 s (bands at 663 k-points) on 16 vCPUs (AMD EPYC), summing to 4.2 min.", "BoltzTraP2, band interpolation and Boltzmann transport, 4 runs (12 atoms, 10 bands): from 2 s (48 irreducible k-points) to 4 s (663 irreducible k-points) on 4 vCPUs (AMD EPYC), summing to 10 s.", "Together these used 71 vCPU-minutes."]}}